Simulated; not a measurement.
{"material": "amorphous SiO₂/largely crystalline HfO₂ with an oxide layer of 75% B and 25% Ga", "family": "dipole layers between amorphous silica and largely crystalline hafnia", "design": {"dopant": "B", "codopant": "Ga", "share": 25}, "added_cations_1e14_per_cm2": {"B": 5.44, "Ga": 1.81}, "method": "Learned potentials made this structure. NEP89 quenched the two films, and PET-MAD relaxed them, and then, with every mass set to 25 u, melted the middle of the stack at 5000 K, held it at 3200 K for 4.5 ps, cooled it to 1400 K in 9 ps and then to 100 K, and relaxed it. r²SCAN at 500 eV (PAW, Γ point, dipole correction) then relaxed it for up to 12 steps, towards 0.12 eV/Å. Atoms tagged 0 stayed where the potentials put them, and those tagged 2 moved as one body. The undoped stacks' and crystalline oxides' values were calculated beforehand in the DFT code, with the same PAW files. A threshold shift is the vacuum step of a blank, which is the same stack with a layer of HfO₂, less this stack's.", "check_against_measurements": "This method missed its check: for six elements, differences between mean shifts were 0.32 V off, where 0.25 was allowed and predicting no change gives 0.44. That supports a large change's direction, and not its size. The other quantities are unchecked. No measured shift was compared for B. No measured shift was compared for Ga.", "limits": "There is no silicon channel, gate metal or fixed charge, and the layer was put at the interface by hand. The potentials have no explicit long-range electrostatics. PET-MAD's energies favour large dipoles more than r²SCAN's do, so it probably exaggerates differences between layers. The slab's free faces can set its gap. The melt's height is fixed by an assumed volume for each oxide, which the added thickness mostly repeats.", "note": "This is one small glass. Its step scatters from glass to glass by 0.6 to 1.2 V, depending on the layer, so only the mean of many is a prediction. A state's shares are as the DFT code divides it among the atoms, and another division would give other shares.", "zero_of_the_shifts": "The blank only adds HfO₂ to HfO₂, which should shift nothing, yet its vacuum step lies 0.26 ± 0.05 V from that of the stack with no layer, for an unknown cause. So the zero of these shifts is unsure by about that much, and those from the blank were mostly more negative than the measured ones.", "threshold_shift_of_all_cells_V": {"mean": 0.026, "standard_error": 0.08, "cells": 128, "mean_from_the_stack_with_no_layer": 0.29}, "r2SCAN": {"vacuum_step_hafnia_less_silica_eV": -2.117, "slab_gap_eV": 3.949, "highest_filled_state_shares": {"O": 0.94, "Si": 0.02, "Hf": 0.01, "B": 0.02, "Ga": 0.01}, "lowest_empty_state_shares": {"O": 0.4, "Si": 0.0, "Hf": 0.6, "B": 0.0, "Ga": 0.0}, "threshold_shift_V": 0.118, "largest_force_left_eV_per_angstrom": 0.091, "dopants": {"B": {"effective_coordination_number": 2.91, "oxygen_bond_angstrom": 1.371, "share_of_its_oxygens_on_Si": 0.25, "share_of_its_oxygens_on_Hf": 0.62}, "Ga": {"effective_coordination_number": 4.6, "oxygen_bond_angstrom": 1.923, "share_of_its_oxygens_on_Si": 0.56, "share_of_its_oxygens_on_Hf": 0.22}}, "Si_O_Si_bridges": 44, "oxygens_on_one_Si": 8, "O_O_bonds": 0}, "HSE06_on_that_structure": {"vacuum_step_hafnia_less_silica_eV": -2.244, "slab_gap_eV": 5.073}, "structure_from_the_learned_potentials": {"cell_angstrom": [10.5, 10.5, 29.0], "elements": "O O O O Si O O Si O O O Si O O Si O O Si O O O O O O O O O O Si O Si O Si O O Si O Si O O O O Si O Si O O Si O O Si Si Si O O Si O O O O O Si Si O Si Si O Si Si Si O O O O O O O O O O O Hf Hf O Hf Hf O O O O O O O O O O O O O Hf O Hf O Hf O O O Hf O O O O Hf O O O O O Hf O Hf O Hf Hf Hf Hf Hf Hf Hf Hf O O O Hf Hf O O Hf O O O Hf O Hf O B O O Ga Ga O B O O B B O O B O O O O B", "tags": "10111101010011110011001101001001100010001001010101010111000000010100100111211111222121211122212122222212121112221111221211211111212212222222111211111111111111111111", "positions_angstrom": [[0.638, 1.666, 10.071], [8.316, 8.392, 5.604], [5.466, 4.659, 12.308], [1.96, 0.879, 12.281], [2.732, 2.084, 11.548], [3.072, 2.913, 16.614], [6.318, 6.711, 5.425], [5.286, 3.241, 13.07], [1.421, 1.264, 5.679], [6.076, 0.815, 10.343], [6.534, 1.057, 6.104], [5.37, 5.598, 6.117], [4.023, 9.532, 10.277], [4.447, 5.554, 9.983], [8.632, 9.507, 12.983], [1.737, 3.401, 11.318], [9.181, 1.003, 5.745], [1.27, 0.757, 8.976], [8.047, 0.159, 11.993], [6.498, 2.318, 12.485], [0.269, 9.429, 5.88], [5.67, 9.144, 5.912], [8.718, 8.008, 12.326], [3.052, 7.504, 8.981], [2.613, 5.385, 7.72], [6.622, 6.721, 11.156], [7.86, 4.992, 8.281], [8.038, 2.604, 7.462], [5.192, 5.972, 11.407], [3.978, 0.631, 5.88], [2.709, 4.539, 6.336], [9.041, 6.254, 10.183], [2.82, 7.531, 12.777], [3.137, 3.019, 6.633], [5.168, 0.045, 8.177], [8.206, 8.943, 8.504], [1.494, 9.73, 9.542], [0.126, 0.5, 6.262], [1.202, 4.577, 5.743], [2.591, 0.856, 8.049], [3.802, 2.627, 12.647], [9.595, 8.329, 7.925], [6.825, 8.054, 6.186], [4.29, 6.975, 12.323], [2.78, 1.459, 6.548], [3.608, 1.593, 10.235], [8.992, 4.563, 5.942], [8.112, 7.345, 10.946], [10.44, 6.802, 5.951], [5.062, 3.1, 14.643], [10.389, 5.257, 6.424], [2.647, 8.689, 10.024], [3.793, 6.082, 8.56], [9.952, 10.089, 13.661], [9.656, 3.782, 10.149], [6.609, 0.852, 11.847], [3.939, 5.173, 5.448], [8.042, 10.459, 7.938], [7.034, 8.044, 7.815], [0.086, 0.824, 7.875], [4.993, 6.322, 7.517], [9.786, 8.22, 6.31], [7.77, 4.099, 6.932], [8.042, 8.719, 10.062], [9.235, 4.966, 9.151], [4.65, 0.398, 9.694], [6.305, 4.276, 6.273], [5.329, 0.082, 6.554], [0.18, 2.892, 11.03], [7.97, 1.132, 6.827], [10.423, 5.112, 8.059], [2.119, 8.053, 11.417], [5.072, 9.336, 14.747], [10.318, 3.502, 19.732], [5.814, 7.036, 23.521], [7.195, 6.885, 19.538], [5.125, 3.56, 19.85], [7.63, 4.878, 18.214], [1.113, 2.333, 14.647], [7.676, 7.309, 16.443], [8.576, 1.785, 21.758], [1.856, 8.782, 23.147], [4.443, 0.033, 22.048], [2.63, 2.077, 18.761], [9.69, 3.535, 22.048], [5.803, 5.396, 19.195], [5.854, 5.28, 21.565], [2.438, 4.742, 18.578], [8.552, 8.81, 18.636], [4.676, 7.242, 19.895], [8.256, 7.031, 23.573], [3.004, 0.033, 23.572], [3.327, 5.283, 21.759], [7.147, 0.159, 19.712], [0.563, 7.035, 23.519], [4.698, 1.577, 17.727], [5.814, 3.532, 23.523], [0.606, 8.781, 21.562], [3.004, 3.532, 23.575], [1.856, 5.282, 23.147], [8.255, 0.032, 23.571], [7.108, 8.782, 23.148], [1.826, 10.096, 19.393], [1.856, 1.781, 23.147], [9.875, 6.944, 19.934], [0.604, 5.283, 21.561], [4.889, 5.604, 17.484], [0.266, 8.732, 19.395], [1.906, 7.394, 19.544], [3.327, 1.784, 21.759], [8.578, 8.782, 21.758], [8.576, 5.284, 21.757], [8.643, 6.735, 18.067], [7.671, 10.416, 16.575], [7.277, 9.283, 14.052], [1.905, 6.554, 16.456], [8.255, 3.534, 23.575], [5.854, 1.775, 21.565], [3.166, 5.041, 16.772], [0.604, 1.774, 21.563], [5.786, 1.681, 19.359], [5.46, 8.842, 17.894], [7.107, 1.781, 23.149], [3.406, 8.78, 19.034], [6.591, 8.882, 16.239], [0.928, 5.486, 19.472], [0.93, 1.529, 19.478], [6.484, 8.751, 19.624], [4.441, 3.534, 22.051], [9.198, 3.53, 17.826], [3.004, 7.032, 23.573], [5.855, 8.781, 21.565], [9.902, 0.075, 19.942], [9.693, 0.034, 22.046], [7.107, 5.283, 23.149], [3.327, 8.783, 21.758], [0.564, 3.535, 23.517], [4.442, 7.035, 22.048], [5.814, 0.034, 23.521], [0.563, 0.033, 23.519], [0.526, 4.654, 14.331], [8.545, 0.405, 18.26], [10.163, 5.362, 17.885], [9.692, 7.034, 22.046], [7.59, 2.234, 18.395], [3.63, 9.801, 14.437], [5.576, 10.373, 12.698], [9.802, 3.386, 15.924], [3.255, 2.436, 14.778], [0.445, 1.113, 13.301], [2.714, 8.628, 17.204], [1.761, 5.219, 14.135], [9.962, 2.35, 12.341], [10.173, 1.603, 17.907], [1.643, 7.774, 16.987], [5.978, 9.671, 13.75], [2.851, 4.615, 14.725], [0.359, 8.138, 17.436], [0.287, 3.45, 14.981], [4.613, 10.337, 19.934], [3.306, 0.522, 14.783], [2.952, 8.792, 13.82], [1.883, 6.376, 13.406], [3.473, 2.15, 17.698]]}, "structure_after_r2SCAN": {"cell_angstrom": [10.5, 10.5, 29.0], "elements": "O O O O Si O O Si O O O Si O O Si O O Si O O O O O O O O O O Si O Si O Si O O Si O Si O O O O Si O Si O O Si O O Si Si Si O O Si O O O O O Si Si O Si Si O Si Si Si O O O O O O O O O O O Hf Hf O Hf Hf O O O O O O O O O O O O O Hf O Hf O Hf O O O Hf O O O O Hf O O O O O Hf O Hf O Hf Hf Hf Hf Hf Hf Hf Hf O O O Hf Hf O O Hf O O O Hf O Hf O B O O Ga Ga O B O O B B O O B O O O O B", "tags": "10111101010011110011001101001001100010001001010101010111000000010100100111211111222121211122212122222212121112221111221211211111212212222222111211111111111111111111", "positions_angstrom": [[0.671, 1.691, 10.066], [8.316, 8.392, 5.604], [5.651, 4.669, 12.217], [2.207, 0.878, 12.169], [2.952, 2.119, 11.478], [3.717, 2.74, 16.568], [6.318, 6.711, 5.425], [5.553, 3.231, 12.93], [1.421, 1.264, 5.679], [6.245, 0.611, 10.327], [6.534, 1.057, 6.104], [5.37, 5.598, 6.117], [4.067, 9.538, 10.303], [4.52, 5.547, 9.952], [8.936, 9.513, 12.9], [1.928, 3.405, 11.222], [9.181, 1.003, 5.745], [1.27, 0.757, 8.976], [8.328, 0.183, 11.948], [6.729, 2.344, 12.232], [0.269, 9.429, 5.88], [5.67, 9.144, 5.912], [8.925, 8.01, 12.253], [3.056, 7.492, 9.035], [2.613, 5.385, 7.72], [6.754, 6.729, 11.104], [7.86, 4.992, 8.281], [8.038, 2.604, 7.462], [5.331, 5.976, 11.328], [3.978, 0.631, 5.88], [2.709, 4.539, 6.336], [9.13, 6.286, 10.13], [3.053, 7.53, 12.806], [3.137, 3.019, 6.633], [5.168, 0.045, 8.177], [8.206, 8.943, 8.504], [1.522, 9.74, 9.592], [0.126, 0.5, 6.262], [1.202, 4.577, 5.743], [2.591, 0.856, 8.049], [4.032, 2.627, 12.593], [9.595, 8.329, 7.925], [6.825, 8.054, 6.186], [4.482, 6.996, 12.25], [2.78, 1.459, 6.548], [3.838, 1.648, 10.177], [8.992, 4.563, 5.942], [8.226, 7.367, 10.909], [10.44, 6.802, 5.951], [5.464, 3.014, 14.506], [10.389, 5.257, 6.424], [2.685, 8.699, 10.076], [3.793, 6.082, 8.56], [10.281, 10.058, 13.554], [9.747, 3.831, 10.195], [6.858, 0.812, 11.783], [3.939, 5.173, 5.448], [8.042, 10.459, 7.938], [7.034, 8.044, 7.815], [0.086, 0.824, 7.875], [4.993, 6.322, 7.517], [9.786, 8.22, 6.31], [7.77, 4.099, 6.932], [8.077, 8.751, 10.064], [9.235, 4.966, 9.151], [4.767, 0.359, 9.71], [6.305, 4.276, 6.273], [5.329, 0.082, 6.554], [0.33, 2.945, 11.026], [7.97, 1.132, 6.827], [10.423, 5.112, 8.059], [2.239, 8.077, 11.514], [5.464, 9.254, 14.786], [11.089, 3.308, 19.708], [6.64, 6.83, 23.469], [7.96, 6.7, 19.457], [5.897, 3.364, 19.802], [8.353, 4.702, 18.162], [1.55, 2.241, 14.588], [8.346, 7.193, 16.412], [9.403, 1.579, 21.707], [2.683, 8.576, 23.096], [5.269, -0.173, 21.996], [3.388, 1.88, 18.717], [10.516, 3.329, 21.996], [6.55, 5.21, 19.128], [6.681, 5.074, 21.513], [3.203, 4.558, 18.51], [9.348, 8.616, 18.608], [5.46, 7.038, 19.849], [9.082, 6.825, 23.522], [3.83, -0.174, 23.52], [4.154, 5.077, 21.708], [7.909, -0.042, 19.644], [1.389, 6.829, 23.468], [5.444, 1.446, 17.641], [6.64, 3.326, 23.471], [1.432, 8.575, 21.51], [3.83, 3.326, 23.523], [2.682, 5.076, 23.095], [9.081, -0.174, 23.52], [7.935, 8.576, 23.097], [2.59, 9.9, 19.333], [2.683, 1.574, 23.096], [10.651, 6.741, 19.878], [1.431, 5.077, 21.509], [5.639, 5.4, 17.408], [1.027, 8.537, 19.345], [2.676, 7.196, 19.465], [4.153, 1.578, 21.707], [9.405, 8.576, 21.706], [9.402, 5.078, 21.706], [9.389, 6.567, 17.982], [8.3, 10.186, 16.588], [7.648, 9.297, 14.034], [2.666, 6.383, 16.436], [9.081, 3.328, 23.523], [6.681, 1.568, 21.514], [3.903, 4.849, 16.694], [1.43, 1.568, 21.512], [6.527, 1.485, 19.294], [6.158, 8.643, 17.855], [7.933, 1.575, 23.098], [4.168, 8.59, 18.979], [7.195, 8.707, 16.15], [1.683, 5.283, 19.403], [1.683, 1.336, 19.417], [7.249, 8.56, 19.557], [5.268, 3.328, 22.0], [9.879, 3.342, 17.823], [3.83, 6.826, 23.521], [6.681, 8.574, 21.513], [10.67, -0.113, 19.891], [10.519, -0.172, 21.994], [7.933, 5.076, 23.098], [4.153, 8.577, 21.706], [1.39, 3.328, 23.465], [5.268, 6.828, 21.997], [6.64, -0.172, 23.469], [1.389, -0.173, 23.468], [0.956, 4.579, 14.426], [9.297, 0.201, 18.199], [10.897, 5.156, 17.832], [10.519, 6.827, 21.994], [8.324, 2.032, 18.376], [4.03, 9.717, 14.478], [5.897, 10.404, 12.776], [10.244, 3.194, 15.894], [3.653, 2.34, 14.694], [0.745, 1.105, 13.238], [3.459, 8.469, 17.15], [2.183, 5.15, 14.195], [10.236, 2.42, 12.413], [10.911, 1.425, 17.859], [2.398, 7.606, 16.944], [6.326, 9.673, 13.797], [3.294, 4.499, 14.686], [1.11, 7.961, 17.387], [0.734, 3.336, 14.97], [5.399, 10.138, 19.883], [3.723, 0.457, 14.766], [3.302, 8.732, 13.884], [2.231, 6.333, 13.503], [4.196, 1.978, 17.627]]}, "run_times": ["melt and quench of 2 cells with the learned potential PET-MAD, 64 runs (164 atoms): 2,203 to 5,410 s each on 4 vCPUs (AMD EPYC, Intel Xeon).", "r²SCAN relaxation, 128 runs (164 atoms): 99 to 746 s each on 16 vCPUs (AMD EPYC, Intel Xeon).", "HSE06 single point, 4 runs (164 atoms): 382 to 985 s each on 16 vCPUs (AMD EPYC, Intel Xeon)."]}